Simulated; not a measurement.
{"material": "amorphous SiO₂/largely crystalline HfO₂ with an oxide layer of 75% Dy and 25% Na", "family": "dipole layers between amorphous silica and largely crystalline hafnia", "design": {"dopant": "Na", "codopant": "Dy", "share": 75}, "added_cations_1e14_per_cm2": {"Dy": 5.44, "Na": 1.81}, "method": "Learned potentials made this structure. NEP89 quenched the two films, and PET-MAD relaxed them, and then, with every mass set to 25 u, melted the middle of the stack at 5000 K, held it at 3200 K for 4.5 ps, cooled it to 1400 K in 9 ps and then to 100 K, and relaxed it. r²SCAN in our DFT code at 500 eV (PAW, Γ point, dipole correction) then relaxed it for up to 12 steps, towards 0.12 eV/Å. Atoms tagged 0 stayed where the potentials put them, and those tagged 2 moved as one body. The undoped stacks' and crystalline oxides' values were calculated beforehand in our DFT code, with the same PAW files. A threshold shift is the vacuum step of a blank, which is the same stack with a layer of HfO₂, less this stack's. The learned potential is poor for open 4f shells, so it melted Y in place of Dy, and only the DFT relaxation tells the two apart. There Dy is trivalent, with its 4f electrons held in the core, so their levels are left out of the gap.", "check_against_measurements": "This method missed its check: for six elements, differences between mean shifts were 0.32 V off, where 0.25 was allowed and predicting no change gives 0.44. That supports a large change's direction, and not its size. The other quantities are unchecked. Measured with Dy alone, in other stacks: about −0.25 V from a 1 nm cap, of which an unknown share reached the interface (Van Elshocht et al., Journal of Vacuum Science and Technology B 27, 209, 2009). No measured shift was compared for Na.", "limits": "There is no silicon channel, gate metal or fixed charge, and the layer was put at the interface by hand. The potentials have no explicit long-range electrostatics. PET-MAD's energies favour large dipoles more than r²SCAN's do, so it probably exaggerates differences between layers. The slab's free faces can set its gap. The melt's height is fixed by an assumed volume for each oxide, which the added thickness mostly repeats.", "note": "This is one small glass. Its step scatters from glass to glass by 0.6 to 1.2 V, depending on the layer, so only the mean of many is a prediction. A state's shares are as our DFT code divides it among the atoms, and another division would give other shares.", "caution": "Some of these results are doubtful; see the notes after them.", "zero_of_the_shifts": "The blank only adds HfO₂ to HfO₂, which should shift nothing, yet its vacuum step lies 0.26 ± 0.05 V from that of the stack with no layer, for an unknown cause. So the zero of these shifts is unsure by about that much, and those from the blank were mostly more negative than the measured ones.", "threshold_shift_of_all_cells_V": {"mean": -0.84, "standard_error": 0.089, "cells": 127, "mean_from_the_stack_with_no_layer": -0.579}, "r2SCAN": {"vacuum_step_hafnia_less_silica_eV": 0.155, "slab_gap_eV": 3.863, "highest_filled_state_shares": {"O": 0.94, "Si": 0.0, "Hf": 0.05, "Dy": 0.0, "Na": 0.0}, "lowest_empty_state_shares": {"O": 0.66, "Si": 0.31, "Hf": 0.0, "Dy": 0.0, "Na": 0.03}, "threshold_shift_V": -1.573, "largest_force_left_eV_per_angstrom": 0.057, "dopants": {"Dy": {"effective_coordination_number": 5.61, "oxygen_bond_angstrom": 2.294, "share_of_its_oxygens_on_Si": 0.56, "share_of_its_oxygens_on_Hf": 0.6}, "Na": {"effective_coordination_number": 3.79, "oxygen_bond_angstrom": 2.481, "share_of_its_oxygens_on_Si": 0.86, "share_of_its_oxygens_on_Hf": 0.29}}, "Si_O_Si_bridges": 40, "oxygens_on_one_Si": 16, "O_O_bonds": 0}, "structure_from_the_learned_potentials": {"cell_angstrom": [10.5, 10.5, 29.0], "elements": "O O O O O O Si O O O O O Si Si O O Si O O Si O O Si Si O O O Si O Si Si O O O O O Si O O O Si O O Si Si Si O Si Si Si Si Si O O Si Si O O O O O Si O O Si O O O O O O O Hf O Hf Hf O Hf Hf Hf O Hf O O O O O O O Hf Hf O Hf Hf O O O O Hf O O O Hf O O O O Hf O O O O O Hf O O O Hf Hf Hf O Hf O O O Hf Hf O O O O O O O O O O Hf Hf O O O Hf O O Dy Dy O Na Dy O Dy Na O Dy O O O O O Dy O", "tags": "110111010000111101000011111101010110011010100010111110011111100110000001211121212222122121212111212211212112111221112111122221221122122221211122111111111111111111", "positions_angstrom": [[6.676, 4.201, 10.756], [3.816, 9.336, 15.386], [5.738, 10.232, 6.247], [7.785, 7.797, 12.743], [0.797, 2.797, 13.097], [6.183, 9.57, 11.39], [6.43, 6.566, 7.476], [3.501, 6.826, 14.432], [1.25, 0.537, 7.361], [0.655, 1.933, 5.24], [3.642, 8.702, 6.686], [6.142, 5.999, 8.997], [5.924, 1.668, 14.549], [6.739, 5.798, 10.452], [10.055, 1.274, 9.059], [4.304, 0.837, 10.766], [0.728, 7.141, 7.877], [2.167, 1.657, 9.507], [9.621, 7.134, 5.33], [8.644, 1.46, 8.215], [10.139, 5.967, 7.634], [3.02, 0.403, 5.568], [6.252, 8.147, 12.191], [10.379, 10.315, 13.873], [2.781, 7.492, 11.506], [6.791, 1.608, 11.267], [9.032, 2.963, 11.343], [4.508, 7.985, 14.779], [0.461, 9.756, 5.135], [7.72, 4.11, 14.044], [0.999, 1.764, 8.397], [6.465, 3.09, 13.932], [2.16, 6.698, 7.224], [1.193, 7.461, 9.404], [5.194, 0.947, 13.215], [4.944, 6.432, 6.761], [1.363, 0.512, 5.744], [7.78, 2.532, 9.054], [9.267, 9.415, 14.595], [7.773, 0.113, 7.989], [3.315, 0.461, 9.549], [8.379, 9.39, 5.818], [4.912, 1.835, 15.783], [7.14, 9.61, 6.875], [4.124, 10.233, 6.625], [3.674, 7.267, 7.396], [10.188, 6.696, 12.631], [10.28, 2.947, 6.225], [2.697, 7.894, 9.998], [8.702, 6.482, 12.196], [0.458, 6.331, 16.348], [7.57, 2.859, 10.624], [8.293, 6.319, 10.619], [0.056, 8.493, 7.281], [9.87, 8.713, 5.828], [5.631, 0.583, 11.684], [1.057, 7.659, 15.629], [5.367, 8.449, 13.467], [7.927, 5.212, 12.877], [0.314, 0.835, 15.106], [1.094, 9.538, 13.159], [9.252, 5.818, 6.278], [8.962, 2.128, 6.763], [5.845, 6.805, 11.381], [9.81, 2.414, 12.671], [9.746, 4.379, 5.634], [3.961, 7.389, 8.991], [6.796, 8.162, 7.539], [7.65, 5.815, 6.683], [4.055, 0.388, 8.118], [0.745, 3.134, 7.54], [2.566, 9.564, 9.87], [5.188, 6.718, 22.335], [8.995, 6.615, 20.131], [6.595, 9.9, 19.951], [0.256, 5.734, 19.536], [5.187, 2.834, 23.808], [6.836, 2.54, 19.592], [3.437, 4.13, 23.438], [3.374, 0.641, 19.587], [1.688, 2.835, 23.811], [6.939, 9.382, 23.436], [10.438, 0.352, 22.05], [6.937, 2.881, 21.854], [0.478, 5.057, 15.338], [5.19, 8.087, 23.806], [5.187, 0.027, 23.86], [5.52, 3.959, 20.085], [3.436, 2.88, 21.853], [0.61, 3.038, 15.309], [3.438, 9.381, 23.436], [10.281, 0.625, 18.26], [6.935, 4.131, 23.438], [0.256, 2.565, 19.065], [1.118, 5.97, 17.762], [3.496, 2.528, 19.026], [3.438, 0.353, 22.046], [7.323, 6.054, 17.966], [8.686, 6.717, 22.336], [10.441, 8.131, 21.85], [9.352, 6.574, 16.683], [8.677, 1.796, 20.194], [10.438, 9.378, 23.437], [1.461, 1.245, 20.235], [3.439, 5.603, 22.049], [3.593, 7.887, 17.719], [5.37, 1.25, 20.297], [1.687, 6.717, 22.334], [10.391, 8.368, 18.443], [3.526, 0.458, 17.574], [9.688, 0.77, 12.665], [8.688, 8.086, 23.807], [8.687, 0.028, 23.865], [3.422, 2.71, 16.953], [4.571, 9.503, 19.992], [7.971, 9.034, 16.836], [10.438, 2.878, 21.856], [8.377, 7.746, 18.491], [10.498, 9.849, 19.747], [3.663, 4.361, 19.844], [1.353, 2.711, 17.362], [5.189, 1.468, 22.336], [3.439, 8.13, 21.851], [1.687, 5.276, 23.861], [5.187, 5.277, 23.863], [8.338, 4.44, 17.19], [1.688, 1.467, 22.338], [8.689, 2.836, 23.811], [6.909, 3.311, 17.786], [3.902, 4.572, 17.715], [8.684, 5.277, 23.864], [6.936, 5.603, 22.048], [1.465, 4.11, 19.88], [6.941, 8.132, 21.85], [1.687, 8.085, 23.805], [6.94, 0.355, 22.048], [1.688, 0.026, 23.863], [3.351, 7.939, 19.696], [10.437, 4.131, 23.44], [2.035, 9.496, 19.287], [4.578, 6.367, 19.871], [1.787, 6.803, 20.297], [8.69, 1.468, 22.339], [10.435, 5.603, 22.05], [9.541, 4.199, 18.857], [5.244, 6.339, 17.672], [2.1, 9.198, 16.917], [5.769, 7.678, 15.822], [2.744, 1.352, 13.49], [1.653, 7.362, 13.373], [6.989, 0.628, 15.191], [5.611, 9.999, 16.796], [0.32, 9.948, 10.86], [6.374, 8.375, 18.683], [8.878, 0.546, 16.448], [7.611, 5.028, 15.345], [9.01, 3.089, 13.96], [6.79, 0.627, 18.357], [9.373, 2.777, 16.537], [8.536, 9.364, 19.928], [8.044, 7.688, 15.202], [2.56, 2.892, 15.172]]}, "structure_after_r2SCAN": {"cell_angstrom": [10.5, 10.5, 29.0], "elements": "O O O O O O Si O O O O O Si Si O O Si O O Si O O Si Si O O O Si O Si Si O O O O O Si O O O Si O O Si Si Si O Si Si Si Si Si O O Si Si O O O O O Si O O Si O O O O O O O Hf O Hf Hf O Hf Hf Hf O Hf O O O O O O O Hf Hf O Hf Hf O O O O Hf O O O Hf O O O O Hf O O O O O Hf O O O Hf Hf Hf O Hf O O O Hf Hf O O O O O O O O O O Hf Hf O O O Hf O O Dy Dy O Na Dy O Dy Na O Dy O O O O O Dy O", "tags": "110111010000111101000011111101010110011010100010111110011111100110000001211121212222122121212111212211212112111221112111122221221122122221211122111111111111111111", "positions_angstrom": [[6.665, 4.182, 10.734], [3.75, 9.354, 15.435], [5.738, 10.232, 6.247], [7.697, 7.737, 12.83], [0.766, 2.776, 13.15], [6.174, 9.547, 11.451], [6.43, 6.566, 7.476], [3.434, 6.825, 14.519], [1.25, 0.537, 7.361], [0.655, 1.933, 5.24], [3.642, 8.702, 6.686], [6.142, 5.999, 8.997], [5.862, 1.656, 14.607], [6.716, 5.787, 10.469], [10.058, 1.272, 9.046], [4.322, 0.818, 10.765], [0.728, 7.141, 7.877], [2.176, 1.653, 9.496], [9.621, 7.134, 5.33], [8.644, 1.46, 8.215], [10.139, 5.967, 7.634], [3.02, 0.403, 5.568], [6.185, 8.114, 12.244], [10.339, 10.31, 13.945], [2.723, 7.49, 11.525], [6.79, 1.586, 11.286], [9.025, 2.935, 11.371], [4.438, 7.997, 14.839], [0.461, 9.756, 5.135], [7.683, 4.088, 14.087], [0.999, 1.764, 8.397], [6.418, 3.079, 14.006], [2.16, 6.698, 7.224], [1.193, 7.459, 9.398], [5.174, 0.94, 13.243], [4.944, 6.432, 6.761], [1.363, 0.512, 5.744], [7.783, 2.519, 9.068], [9.205, 9.427, 14.652], [7.773, 0.113, 7.989], [3.323, 0.456, 9.558], [8.379, 9.39, 5.818], [4.803, 1.838, 15.795], [7.14, 9.61, 6.875], [4.124, 10.233, 6.625], [3.674, 7.267, 7.396], [10.12, 6.701, 12.711], [10.28, 2.947, 6.225], [2.691, 7.89, 10.012], [8.644, 6.452, 12.262], [0.405, 6.365, 16.403], [7.567, 2.84, 10.645], [8.258, 6.324, 10.67], [0.056, 8.493, 7.281], [9.87, 8.713, 5.828], [5.626, 0.569, 11.72], [1.011, 7.694, 15.688], [5.253, 8.413, 13.481], [7.883, 5.143, 12.875], [0.284, 0.832, 15.173], [1.055, 9.526, 13.234], [9.252, 5.818, 6.278], [8.962, 2.128, 6.763], [5.803, 6.786, 11.388], [9.784, 2.395, 12.719], [9.746, 4.379, 5.634], [3.961, 7.389, 8.991], [6.796, 8.162, 7.539], [7.65, 5.815, 6.683], [4.055, 0.388, 8.118], [0.745, 3.134, 7.54], [2.573, 9.558, 9.872], [5.101, 6.769, 22.398], [8.911, 6.641, 20.185], [6.518, 9.954, 20.018], [0.179, 5.773, 19.599], [5.1, 2.885, 23.871], [6.754, 2.597, 19.651], [3.35, 4.181, 23.501], [3.298, 0.685, 19.654], [1.601, 2.885, 23.873], [6.852, 9.432, 23.498], [10.351, 0.402, 22.112], [6.851, 2.931, 21.916], [0.413, 5.089, 15.389], [5.103, 8.137, 23.869], [5.1, 0.077, 23.923], [5.426, 3.996, 20.151], [3.349, 2.93, 21.916], [0.556, 3.07, 15.381], [3.351, 9.431, 23.498], [10.195, 0.651, 18.316], [6.848, 4.181, 23.501], [0.159, 2.594, 19.127], [1.052, 6.008, 17.823], [3.394, 2.569, 19.103], [3.351, 0.403, 22.109], [7.259, 6.118, 17.977], [8.599, 6.767, 22.399], [10.354, 8.182, 21.912], [9.302, 6.617, 16.73], [8.604, 1.843, 20.246], [10.351, 9.429, 23.5], [1.368, 1.274, 20.291], [3.352, 5.654, 22.112], [3.549, 7.946, 17.785], [5.288, 1.304, 20.355], [1.6, 6.767, 22.396], [10.315, 8.403, 18.521], [3.479, 0.488, 17.646], [9.661, 0.751, 12.719], [8.601, 8.136, 23.87], [8.6, 0.078, 23.928], [3.356, 2.743, 17.024], [4.5, 9.543, 20.082], [7.901, 9.064, 16.896], [10.352, 2.929, 21.919], [8.297, 7.795, 18.564], [10.413, 9.89, 19.82], [3.572, 4.4, 19.927], [1.279, 2.724, 17.41], [5.102, 1.518, 22.398], [3.352, 8.18, 21.914], [1.6, 5.327, 23.924], [5.1, 5.327, 23.925], [8.264, 4.472, 17.24], [1.601, 1.517, 22.4], [8.602, 2.886, 23.873], [6.811, 3.386, 17.843], [3.838, 4.599, 17.783], [8.597, 5.327, 23.927], [6.849, 5.653, 22.111], [1.37, 4.136, 19.934], [6.854, 8.182, 21.913], [1.6, 8.136, 23.868], [6.853, 0.405, 22.11], [1.602, 0.076, 23.926], [3.274, 7.99, 19.766], [10.35, 4.181, 23.502], [1.96, 9.529, 19.341], [4.5, 6.412, 19.924], [1.717, 6.831, 20.358], [8.603, 1.518, 22.402], [10.348, 5.653, 22.113], [9.464, 4.242, 18.894], [5.162, 6.368, 17.752], [2.046, 9.24, 16.984], [5.707, 7.703, 15.87], [2.757, 1.39, 13.66], [1.604, 7.362, 13.444], [6.912, 0.622, 15.273], [5.566, 9.989, 16.882], [0.35, 9.931, 10.992], [6.295, 8.443, 18.728], [8.833, 0.553, 16.5], [7.609, 5.046, 15.361], [8.966, 3.059, 13.999], [6.72, 0.678, 18.422], [9.292, 2.8, 16.582], [8.456, 9.401, 20.006], [7.981, 7.694, 15.281], [2.507, 2.998, 15.243]]}, "notes_on_the_results": {"known_limit": "Where our DFT code holds a lanthanide's 4f shell in the core, it uses pslibrary's PAW files with an added f projector. That projector was set by agreement with VASP, so a repeat in VASP isn't wholly independent. "}, "run_times": ["melt and quench of 2 cells with the learned potential PET-MAD, 64 runs (162 atoms): 2,286 to 7,151 s each on 4 vCPUs (AMD EPYC, Intel Xeon).", "r²SCAN relaxation in our DFT code, 127 runs (162 atoms): 120 to 1,140 s each on 16 vCPUs (AMD EPYC, Intel Xeon).", "HSE06 single point in our DFT code, 4 runs (162 atoms): 818 to 1,476 s each on 16 vCPUs (Intel Xeon)."]}